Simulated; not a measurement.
{"formula": "Zn2AsCl", "space_group": "I-42d", "property": "spin–orbit splittings at the band edges", "method": {"name": "r²SCAN with spin–orbit coupling", "program": "dft", "known_error": "In our tests on 11 semiconductors with no atom heavier than tellurium, r²SCAN's split-off energies were typically 5% under the measured ones (in Carrier and Wei, arXiv:cond-mat/0403409), while its gaps are usually too narrow, and its spin splittings have had only one test against measurement (Sakano et al., arXiv:1205.3005)."}, "notes": ["The bands, and so the gap, were made self-consistent with spin–orbit coupling, with no atom moved.", "Coordinates of k are in the reciprocal axes of the conventional cell.", "The remaining notes are on the crystal's structure and ground state.", "The gap in r²SCAN is typically 20 to 30% too narrow, by our tests."], "structure": {"cell": {"a": 5.624, "c": 11.784}, "sites": [["Zn", "8d", 0.2109, 0.25, 0.125], ["As", "4a", 0, 0, 0], ["Cl", "4b", 0, 0, 0.5]], "relaxed_in": "r²SCAN", "starting_structure": "a calculated one from the Alexandria database"}, "values": {"r²SCAN_gap_without_the_coupling_eV": 1.77, "r²SCAN_gap_with_the_coupling_eV": 1.75, "valence_top_at": "near k = (0.35, 0.35, 0)", "conduction_bottom_at": "Γ", "valence_spin_splitting_meV": 28, "conduction_spin_splitting_meV": 0, "conduction_spin_splitting_coefficient_α_eV_Å": "under 0.05"}, "ground_state": {"method": "r²SCAN", "program": "dft", "energy_above_hull_meV_per_atom": 36, "magnetic_order": "none"}, "notes_on_the_results": {"notes": ["Without the coupling, neither edge is a threefold level that lies clear of the other bands, so no split-off energy is given.", "Spins at the valence edge: the band's two branches lie 28 meV apart. The edge is a valley away from the k-points at which time reversal makes them meet, so it has no linear coefficient. Of such points the band comes nearest to the edge at the zone-boundary point k = (0.5, 0.5, 0), 38 meV lower, near which its branches part by 2αk, with α of 0.28 eV Å along [1 1 0] and next to nothing across it.", "Spins at the conduction edge: the band's two branches lie within 1 meV of each other. Near Γ they have no splitting that is linear in k, or one with a coefficient under 0.05 eV Å. The fit gives about 0.016, which is too small to be resolved here."]}, "run_times": {"this_property": ["r²SCAN+SOC single point with band energies (8 atoms, 75 k-points, with a search for the band edges over many further k-points): 24 s on 16 vCPUs (Intel Xeon)."]}}